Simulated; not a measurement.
{"formula": "CsEuCl3", "space_group": "Pm-3m", "property": "band gap and magnetic moments under pressure", "method": {"name": "r²SCAN+rVV10, from cells of slightly less and more volume with the shape and atoms relaxed, at 0 K", "program": "dft", "known_error": "In our tests of r²SCAN on nine mostly stiff crystals without moments, the gap's dE/d ln V was on average 1.0 eV from the measured one and its dE/dP 7 meV per GPa, though a soft crystal's error per GPa can be many times that, and those tests say nothing of a magnet's slopes."}, "notes": ["The remaining notes are on the crystal's structure and ground state.", "A real form can lie above another if it is made at high pressure or temperature. DFT can also misrank two forms, as r²SCAN puts rutile above anatase, and hcp Co above bcc.", "r²SCAN can make the volume of a compound of divalent Eu 5% too small.", "r²SCAN puts europium's filled 4f states too high, so the real gap may be much wider than r²SCAN's.", "r²SCAN+rVV10 can choose the wrong magnetic order, or give one to a crystal that really has none."], "caution": "Some of these results are doubtful; see the notes after them.", "structure": {"cell": {"a": 5.58}, "sites": [["Cs", "1a", 0, 0, 0], ["Eu", "1b", 0.5, 0.5, 0.5], ["Cl", "3c", 0, 0.5, 0.5]], "relaxed_in": "r²SCAN+rVV10", "starting_structure": "a calculated one from the Materials Project"}, "values": {"gap_slope_with_pressure_meV_per_GPa": 18.8, "gap_slope_with_log_volume_eV": -0.48, "least_direct_gap_slope_with_log_volume_eV": -0.48, "log_moment_slope_with_log_volume": 0.01, "hydrostatic_bulk_modulus_GPa": 25.7}, "ground_state": {"method": "r²SCAN+rVV10", "program": "dft", "energy_above_hull_meV_per_atom": 17, "band_gap_eV": 1.01, "magnetic_order": "ferromagnetic"}, "notes_on_the_results": {"notes": ["With 2% less and more volume (steps of 0.02 in ln V), and the shape and atoms relaxed, in the same magnetic order, the pressure changes by +0.54 and −0.49 GPa, which is a bulk modulus of 25.7 GPa.", "The r²SCAN+rVV10 gap changes by +12 meV when squeezed and by −8 meV when stretched, so dE/d ln V is −0.48 eV and dE/dP is 18.8 meV per GPa.", "The gap stays direct, so the least direct gap has nearly the same slope.", "The integral of the spin density's size, which is 1.42 μB per atom, changes by −0.01% when squeezed and by +0.01% when stretched, so d ln m/d ln V is 0.01. The net moment doesn't change.", "A slope of under 1 eV in the volume is within the method's error, so even its sign is unsure.", "The remaining notes are on the crystal's structure and ground state.", "Another structure of this formula, one from the Materials Project in space group Pnma, lies 13 meV per atom below the crystal."]}, "run_times": {"this_property": ["r²SCAN+rVV10 relaxation in a fixed cell, 3 runs (5 atoms, 256 k-points, spin-polarised, 1 step): 6 to 7 s each on 16 vCPUs (AMD EPYC), summing to 20 s.", "r²SCAN+rVV10 single point with band energies, 3 runs (5 atoms, 256 k-points, spin-polarised): from 13 s (bands at 18 k-points) to 17 s (bands at 26 k-points) on 4 vCPUs (AMD EPYC), summing to 43 s.", "Together these used 8.2 vCPU-minutes."]}}